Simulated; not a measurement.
{"formula": "P4O8", "space_group": "C2/c", "property": "band gap", "method": {"name": "HSE06, without phonons or spin–orbit coupling, but for the values that name the coupling", "program": "dft", "known_error": "In our tests on crystals of molecules or rare-gas atoms, HSE06's gap was 2 to 4.6 eV narrower than our G₀W₀'s and 3.8 narrower than one measured band gap, though 0.3 above one edge of absorption."}, "notes": ["HSE06's band edges were sought on its k-mesh, at points where the ground state's bands lie at or near their edges, and where its own levels pointed to a narrower gap. So a place that symmetry doesn't fix is usually taken from those bands, and is only rough.", "Coordinates of k are in the reciprocal axes of the conventional cell."], "values": {"band_gap_eV": 5.63, "gap_type": "indirect, but nearly direct", "valence_top_at": "near k = (0.68, 0, −0.04)", "conduction_bottom_at": "Γ", "least_direct_gap_eV": 5.65, "least_direct_gap_at": "Γ", "band_gap_with_spin_orbit_eV": 5.63}, "structure": {"cell": {"a": 9.566, "b": 10.094, "c": 6.623, "beta": 97.73}, "sites": [["P", "8f", 0.0375, 0.1822, 0.04], ["P", "8f", 0.1438, 0.3862, 0.3281], ["O", "4e", 0, 0.115, 0.25], ["O", "4e", 0, 0.4654, 0.25], ["O", "8f", 0.0971, 0.2924, 0.4984], ["O", "8f", 0.1607, 0.2905, 0.1444], ["O", "8f", 0.2383, 0.0271, 0.6055]], "relaxed_in": "r²SCAN+rVV10", "starting_structure": "a calculated one from the Materials Project"}, "ground_state": {"method": "r²SCAN+rVV10", "program": "dft", "energy_above_hull_meV_per_atom": 75, "band_gap_eV": 4.58, "magnetic_order": "none"}, "notes_on_the_results": {"notes": ["Spin–orbit coupling doesn't change the gap in r²SCAN on this structure, and so is taken not to change HSE06's.", "The remaining notes are on the crystal's structure and ground state.", "Another structure of this formula, one built by analogy in space group Pnma, whose strongest bonds, judged by their lengths, form layers, lies 66 meV per atom below the crystal."]}, "run_times": {"this_property": ["HSE06 single point with band energies (24 atoms, 16 k-points, bands at 1 k-point): 22 s on 16 vCPUs (AMD EPYC).", "r²SCAN single point, 2 runs (24 atoms): 11 s (36 k-points) and 46 s (128 k-points) on 4 vCPUs (Intel Xeon).", "r²SCAN single point with band energies, 2 runs (24 atoms, 36 k-points): 16 s (bands at 11 k-points) and 24 s (bands at 75 k-points) on 4 vCPUs.", "r²SCAN+SOC single point with band energies (24 atoms, 36 k-points, with a search for the band edges over many further k-points): 22 s on 16 vCPUs (Intel Xeon).", "Together these used 18 vCPU-minutes.", "Of these, the runs added for a study of the band edges with spin–orbit coupling (methods run: r²SCAN, r²SCAN+SOC) used 12 vCPU-minutes.", "A calculation may also rest on runs that weren't added for it."]}}